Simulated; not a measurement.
{"step": "Ir(MeCp)(cod)* → Ir(cyclo[CCH2CH2CHCHCH2CH2CH])(MeCp)* + H*", "abbreviations": {"MeCp": "methylcyclopentadienyl, C6H7", "cod": "1,5-cyclooctadiene, C8H12"}, "face": "Ir(211)", "about": "Part of a network of reactions for the thermal atomic layer deposition of Ir on itself. The slab was cut from the crystal at rev-vdW-DF2's lattice (a = 3.859 Å), and is 8.5 Å thick, with its lowest 50% of atoms held. It has (111) terraces three atoms wide, between (100) steps. In rev-vdW-DF2's tests of this slab with Cl, CO and an adatom, a finer k-mesh than the energies' moved an energy of adsorption by up to 0.008 eV (0.4%), a wider cell (where the site was the same) by 0.009 eV (0.5%), and more held layers by 0.02 eV (1.2%), where the percentages are of those energies' mean size.", "method": "Plane-wave PAW DFT in our DFT code. rev-vdW-DF2 made the structures and vibrations, from starts that learned potentials proposed, and r²SCAN+rVV10, optB88-vdW and RPBE are single points on those structures. optB88-vdW is close kin to rev-vdW-DF2, so their agreement shows little, and RPBE has no dispersion, so it binds large fragments too weakly. A star marks what is adsorbed. Each fragment is alone in its cell on a clean face, where a film that grows is crowded and rough. Energies are electronic, with no zero-point energy unless they say so. The slab is Ir120, with its lowest 60 atoms held, in a cell of 1.82 nm² by 27.5 Å, with a dipole correction. Its k-mesh is 2×2 shifted for structures and 2×2 shifted for energies, which are extrapolated from a Gaussian smearing of 0.2 eV. Each energy had a search for lower electronic states. rev-vdW-DF2's also tested for a magnet, and the other methods have spin only where it found one. Wavenumbers are with the slab held still, so by the reduced mass the stretch of a bond to one of its atoms is too low, by up to about half where that atom is much the lighter. Reactants and products are each at their lowest found, and apart, from runs that aren't among those timed here. For a metal complex that any cycle doses, a whole silane, H2, O2, O3 and N2O, that is only among the forms in which it lands from the gas. Free molecules and solids were relaxed in rev-vdW-DF2 too, in cells and meshes of their own, and each method has one cutoff for them and the slab. Atoms count as bonded within 1.22 times the sum of their covalent radii plus 0.1 Å, and hollows of different stacking aren't told apart.", "search": "The learned potential PET-MAD began 18 scans and 40 guesses with the bonds half made, and refined the lowest, which it also tried at 24 other places. Another learned potential climbed from 32 copies of the lowest tops. DFT tried 3 of the lowest paths, and a lower one may exist. Moves between sites and conformers are taken to be faster than the step. One calculator jumped between all these structures, which is the likely cause of any warning on its trajectory's energy.", "known_errors": ["Against 15 barriers of small molecules on Ru, Rh, Ir and NiAl, derived from measurements (three are those of functionals that match molecular beams, one of them RPBE), the mean absolute error was 0.41 eV (46% of the mean size) in rev-vdW-DF2, 0.50 (55%) in r²SCAN+rVV10, 0.35 (39%) in optB88-vdW and 0.16 (18%) in RPBE. On average rev-vdW-DF2 put the 7 from the gas 0.56 eV (77%) too low, the 5 splittings on the surface 0.29 eV (31%) too low and the 3 recombinations 0.28 eV (22%) too high. In rev-vdW-DF2, 29 differences between them of over 0.2 eV (0.87 on average) were 58% off, and 86% had the right sign. So rev-vdW-DF2 missed our pass mark (0.2 eV and 25%, with differences under 50% off and 85% right in sign). RPBE met it. Trends between faces are barely tested. No measured case had a halogen, a precursor or a large ligand, or was on Mo or a silicide.", "In all 26 whole reactions that were checked against tabulated enthalpies (of metal halides, carbonyls and RuO₄), all four methods put the way from the gaseous precursor to the film too far uphill, by a mean 1.6 to 1.9 eV a molecule (47% to 57% of the mean size). Their spread doesn't show this error, and how it's shared among the steps is unknown.", "A random 162 steps were searched again on PET-MAD alone, about three times as hard and from another seed. In rev-vdW-DF2 its top was over 0.1 eV lower (about 14% of a typical barrier) in 24, and that much higher in 11. Only 10 of the lower ones were converged saddles that lead to the products, and those were at most 0.5 eV lower.", "As a test of the program alone, VASP made r²SCAN+rVV10 single points on the same structures for 1099 steps of smaller fragments without spin. Its barriers differed from our DFT code's by a mean 0.004 eV (0.6% of their mean size), and by at most 0.03."], "outcome": "The top is a saddle that was converged on DFT's forces, with a negative curvature along its mode. DFT relaxations from its two sides gave the structures before and after it. Those could stop at 0.05 eV/Å, so either may be a shelf and no true minimum.", "top_above_the_reactants_eV": {"rev-vdW-DF2": 0.33, "r²SCAN+rVV10": 0.28, "optB88-vdW": 0.44, "RPBE": 0.38, "range": "0.16 eV, 45% of their mean size (0.16 eV without RPBE)"}, "top_above_the_free_molecule_eV": {"rev-vdW-DF2": -4.04, "r²SCAN+rVV10": -4.79, "optB88-vdW": -3.81, "RPBE": -0.75, "range": "4.04 eV, 121% of their mean size (0.98 eV without RPBE)", "signs": "agree"}, "reaction_energy_eV": {"rev-vdW-DF2": -1.44, "r²SCAN+rVV10": -1.69, "optB88-vdW": -1.32, "RPBE": -1.44, "range": "0.37 eV, 25% of their mean size (0.37 eV without RPBE)", "signs": "agree"}, "rates": {"about": "By transition-state theory, at kT/h over the highest in free energy of the top and the two sides, with no tunnelling, diffusion or count of equivalent paths. Where two fragments meet, a constant is per site, and is to be multiplied by both coverages. The adsorbate's atoms vibrate harmonically on a rigid slab, with imaginary modes and those under 50 cm⁻¹ raised to that, which understates the entropy of what is loosely bound.", "°C": [200, 300, 400], "forward": {"rev-vdW-DF2_zero_point_change_to_the_top_eV": -0.13, "rev-vdW-DF2_prefactor_over_the_top_at_300_°C_per_s": "6.9e+12", "log10_rate_constant_per_s": {"rev-vdW-DF2": [10.7, 11.1, 11.4], "r²SCAN+rVV10": [11.2, 11.5, 11.8], "optB88-vdW": [9.5, 10.1, 10.6], "RPBE": [10.1, 10.6, 11.0], "range": [1.7, 1.4, 1.2], "range_without_RPBE": [1.7, 1.4, 1.2]}}, "backward": {"rev-vdW-DF2_zero_point_change_to_the_top_eV": 0.01, "rev-vdW-DF2_prefactor_over_the_top_at_300_°C_per_s": "4.0e+12", "log10_rate_constant_per_s": {"rev-vdW-DF2": [-6.4, -3.1, -0.7], "r²SCAN+rVV10": [-8.5, -4.8, -2.2], "optB88-vdW": [-6.2, -2.9, -0.6], "RPBE": [-6.9, -3.5, -1.1], "range": [2.3, 1.9, 1.6], "range_without_RPBE": [2.3, 1.9, 1.6]}}, "from_the_gas": {"about": "Of an ideal gas that is trapped at every collision, and then either leaves or takes this step, on 15 sites a nm².", "collisions_per_site_and_s_at_10_Pa": [4100.0, 3800.0, 3500.0], "log10_chance_per_collision": {"rev-vdW-DF2": [0.0, 0.0, 0.0], "r²SCAN+rVV10": [0.0, 0.0, 0.0], "optB88-vdW": [0.0, 0.0, 0.0], "RPBE": [0.0, 0.0, -0.4], "range": [0.0, 0.0, 0.4], "range_without_RPBE": [0.0, 0.0, 0.0]}}}, "in_rev-vdW-DF2": {"apart": {"Ir(MeCp)(cod)*": "Ir to 4 Ir; C to 1 Ir (×6)", "Ir(cyclo[CCH2CH2CHCHCH2CH2CH])(MeCp)*": "Ir to 5 Ir; C to 1 Ir (×8)", "H*": "H to 2 Ir"}, "along_the_path": {"before": {"eV_against_the_top_on_the_structures_mesh": -0.06, "parting_C17–H18_Å": 1.16, "bonded": "Ir to 5 Ir; C to 1 Ir (×6)"}, "top": {"eV_against_the_top_on_the_structures_mesh": 0.0, "parting_C17–H18_Å": 1.4, "bonded": "Ir to 5 Ir; C to 1 Ir (×6); H to 1 Ir"}, "after": {"eV_against_the_top_on_the_structures_mesh": -0.41, "parting_C17–H18_Å": 2.2, "bonded": "Ir to 5 Ir; C to 1 Ir (×6); H to 2 Ir"}}, "at_the_top": {"bonds_to_the_slab_Å": {"Ir1–Ir(s)": [2.65, 2.7, 2.77, 2.88, 2.88], "C6–Ir(s)": [2.17], "C9–Ir(s)": [2.12], "C11–Ir(s)": [2.16], "C13–Ir(s)": [2.21], "C17–Ir(s)": [2.09], "H18–Ir(s)": [1.8], "C25–Ir(s)": [2.15]}, "own_bonds_Å": {"C2–C6": 1.5, "Ir1–C7": 2.34, "C6–C7": 1.53, "C7–C9": 1.52, "C9–C11": 1.52, "C6–C13": 1.45, "C11–C13": 1.48, "Ir1–C15": 2.15, "Ir1–C17": 2.31, "C15–C17": 1.45, "C17–H18": 1.4, "C17–C19": 1.53, "C19–C22": 1.55, "C22–C25": 1.52, "Ir1–C27": 2.16, "C25–C27": 1.5, "C27–C29": 1.56, "C15–C32": 1.52, "C29–C32": 1.55}, "bader_charge_e": -0.2, "bader_charges_e": {"Ir1": 0.32, "C2": 0.01, "C6": -0.07, "C7": -0.11, "C9": -0.09, "C11": -0.1, "C13": -0.11, "C15": -0.07, "C17": -0.23, "C19": 0.04, "C22": 0.04, "C25": -0.1, "C27": -0.08, "C29": 0.03, "C32": 0.05}, "work_function_eV": {"clean": 5.53, "with_it": 4.43}, "d_band_centre_of_the_bonded_atoms_when_clean_eV": -2.08, "largest_move_of_a_slab_atom_Å": 0.15, "wavenumbers_cm-1": "713i 65 81 98 109 119 133 143 149 173 215 225 229 247 262 294 328 348 355 365 408 421 448 468 517 540 562 569 591 607 663 691 711 763 771 783 802 816 817 831 847 858 878 890 899 925 943 945 966 970 978 992 1000 1007 1021 1037 1069 1103 1134 1142 1169 1175 1176 1184 1193 1205 1218 1236 1251 1262 1286 1294 1302 1323 1331 1332 1343 1401 1419 1422 1430 1435 1448 1460 2808 2891 2903 2905 2908 2940 2941 2947 2956 2971 2975 2978 2994 2997 2999 3004 3013 3072", "structure_Å": "Ir1 0.00 0.00 1.00; C2 3.58 1.26 2.70; H3 3.01 2.08 2.21; H4 3.17 1.19 3.73; H5 4.63 1.55 2.78; C6 3.41 -0.04 1.97; C7 2.04 -0.72 1.90; H8 1.69 -0.76 2.94; C9 2.39 -2.12 1.41; H10 1.67 -2.91 1.63; C11 3.83 -2.41 1.82; H12 4.01 -3.24 2.52; C13 4.41 -1.08 2.09; H14 5.34 -0.96 2.65; C15 -0.36 1.50 2.50; H16 0.13 2.43 2.18; C17 -1.69 1.20 2.01; H18 -2.15 2.35 1.35; C19 -2.78 0.68 2.94; H20 -2.50 0.95 3.97; H21 -3.69 1.25 2.72; C22 -3.11 -0.83 2.86; H23 -4.04 -0.99 2.29; H24 -3.32 -1.19 3.89; C25 -1.99 -1.67 2.28; H26 -2.17 -2.74 2.48; C27 -0.60 -1.26 2.66; H28 0.06 -2.13 2.58; C29 -0.37 -0.53 4.01; H30 0.44 -1.04 4.55; H31 -1.26 -0.67 4.65; C32 -0.03 0.98 3.88; H33 -0.54 1.57 4.66; H34 1.05 1.14 4.05; Ir(s) -0.30 1.59 -1.38; Ir(s) 0.23 -1.14 -1.38; Ir(s) 2.08 0.71 -0.69; Ir(s) -2.48 1.14 0.07; Ir(s) -1.98 -1.61 0.12; Ir(s) 4.48 -0.17 0.08; Ir(s) 2.65 -2.02 -0.69; Ir(s) 5.01 -2.92 0.09"}}, "notes": ["Whatever has over nine atoms other than H is in a wider cell than the rest. Each energy is taken against its own cell's clean slab."], "doubts": ["Some of these results are doubtful; see the notes after them."], "notes_on_the_results": {"doubts": ["Ir(MeCp)(cod)* has a ring that lies on the slab, and holds its Ir by only one carbon, so it's well on the way to splitting.", "Ir(cyclo[CCH2CH2CHCHCH2CH2CH])(MeCp)* has a ring that lies on the slab, and holds its Ir by only one carbon, so it's well on the way to splitting."]}, "run_times": ["a search for a fragment's poses with the learned potential PET-MAD (154 atoms): 2,899 s on 16 vCPUs (Intel Xeon).", "a search for a step's saddles with the learned potential PET-MAD (154 atoms): 1,664 s on 16 vCPUs (AMD EPYC).", "rev-vdW-DF2 search for a saddle and its ends in our DFT code, with the learned potential PET-MAD choosing the steps, 2 runs (154 atoms): 1,776 to 2,615 s each on 16 vCPUs (AMD EPYC, Intel Xeon).", "rev-vdW-DF2 relaxation of a slab in our DFT code (120 atoms): 117 s on 16 vCPUs (AMD EPYC).", "rev-vdW-DF2 single point on a slab in our DFT code, with a search for lower electronic states, 3 runs (120 to 154 atoms): 104 to 838 s each on 16 vCPUs (AMD EPYC, Intel Xeon).", "r²SCAN+rVV10 single point on a slab in our DFT code, with a search for lower electronic states, 2 runs (120 to 154 atoms): 266 to 311 s each on 16 vCPUs (AMD EPYC).", "optB88-vdW single point on a slab in our DFT code, with a search for lower electronic states, 2 runs (120 to 154 atoms): 120 to 330 s each on 16 vCPUs (AMD EPYC, Intel Xeon).", "RPBE single point on a slab in our DFT code, with a search for lower electronic states, 2 runs (120 to 154 atoms): 76 to 197 s each on 16 vCPUs (AMD EPYC, Intel Xeon).", "searches for saddles and their ends with a learned potential, and not DFT (154 atoms): 29 s on one shared H100.", "rev-vdW-DF2 force constants of an adsorbate by finite differences in our DFT code, 6 runs (154 atoms): 1,465 to 3,393 s each on 16 vCPUs (AMD EPYC, Intel Xeon)."]}